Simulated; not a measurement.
{"formula": "ScW2Al4", "space_group": "I4/mmm", "property": "relaxed structure and formation energy", "method": {"name": "r²SCAN", "program": "dft", "known_error": "On alloys and other crystals with few anions or none in our tests, it missed measured formation enthalpies by 0.05 eV per atom and volumes by 1.5% on average. Its competing phases and elements may have used any of our builds. Put on one zero, their energies agreed within 0.13 meV per atom in nine of ten, but about one magnetic run in fifty ended in another state."}, "notes": ["A learned potential took the relaxation's first steps, and DFT finished it. No distortion of lower symmetry was looked for, except any that an order of spins or orbitals brings, so the crystal may be unstable against one.", "The values with spin–orbit coupling rest on a further run, with no atom moved. All the others leave it out.", "The hull is built from a list of measured and predicted phases of these elements, in the same method. Most of those were relaxed by a learned potential and then loosely by DFT, which in a few left the potential's cell as it was.", "In our tests the cohesive energies of 22 transition metals missed by 0.4 eV per atom on average, and a compound carries its elements' errors in proportion.", "The states at the Fermi level are averaged over about 0.1 eV.", "The formation energy is relative to hcp Sc (ferromagnetic in r²SCAN, unlike the real metal; the moments lower that metal by about 40 meV per Sc atom), bcc W and fcc Al.", "Our list of phases has no other structure of this formula, so none was compared."], "structure": {"cell": {"a": 6.604, "c": 5.289}, "sites": [["Sc", "2a", 0, 0, 0], ["W", "4d", 0, 0.5, 0.25], ["Al", "8h", 0.304, 0.304, 0]], "relaxed_in": "r²SCAN", "before_relaxation": {"source": "a calculated one, made by putting other elements into a structure from the Materials Project or the Crystallography Open Database and relaxing it with the learned potential PET-OMat", "space_group": "I4/mmm", "cell": {"a": 6.648, "c": 5.312}, "sites": [["Sc", "2a", 0, 0, 0], ["W", "4d", 0, 0.5, 0.25], ["Al", "8h", 0.3032, 0.3032, 0]]}}, "values": {"formation_energy_eV_per_atom": -0.3, "energy_above_hull_meV_per_atom": 18, "cohesive_energy_eV_per_atom": 5.2, "band_gap_eV": 0.0, "states_at_fermi_level_per_eV_per_atom": 0.41, "unenhanced_sommerfeld_coefficient_mJ_per_K2_per_mol_of_atoms": 0.98, "density_g_per_cm3": 7.49, "volume_Å3_per_atom": 16.48, "magnetic_order": "none", "formation_energy_with_spin_orbit_eV_per_atom": -0.291, "band_gap_with_spin_orbit_eV": 0.0, "states_at_fermi_level_with_spin_orbit_per_eV_per_atom": 0.42, "dimensions_of_bonding": 3, "is_polar": false, "nearest_neighbours_Å": {"Al–Al": 2.59, "W–W": 2.64, "Sc–Al": 2.84}, "neighbours": {"Sc": "12 Al (4 at 2.84 and 8 at 3.22 Å) and 8 W at 3.56 Å", "W": "2 W at 2.64 Å, 8 Al at 2.73 Å and 4 Sc at 3.56 Å", "Al": "4 Al (2 at 2.59 and 2 at 2.83 Å), 4 W at 2.73 Å and 3 Sc (1 at 2.84 and 2 at 3.22 Å)"}, "lowest_mixture_of_other_formulas": [{"formula": "ScAl3", "space_group": "Pm-3m", "share_of_atoms": 0.571, "formation_energy_eV_per_atom": -0.481, "structure_is_from": "the Materials Project"}, {"formula": "W3Al", "space_group": "Pm-3n", "share_of_atoms": 0.354, "formation_energy_eV_per_atom": -0.082, "structure_is_by_analogy": true}, {"formula": "W3Al8", "space_group": "C2/m", "share_of_atoms": 0.075, "formation_energy_eV_per_atom": -0.2, "structure_is_by_analogy": true}], "energy_above_that_mixture_meV_per_atom": 18}, "notes_on_the_results": {"notes": ["No lower state came from starting with parallel or opposed spins."]}, "run_times": {"relaxation_and_ground_state": ["The learned potential PET-MAD, first guess at the structure, which DFT may not use (7 atoms): 14 s on 4 vCPUs (AMD EPYC).", "r²SCAN single point, 11 runs: from 6 s (7 atoms, 7×7×7 k-mesh, light settings) to 15 s (14 atoms, 160 k-points, spin-polarised, light settings) on 4 vCPUs (AMD EPYC), summing to 97 s.", "r²SCAN single point, 2 runs (14 atoms, spin-polarised, light settings): 9 s (160 k-points) and 10 s (180 k-points) on 16 vCPUs (AMD EPYC).", "r²SCAN relaxation (7 atoms, 7×7×7 k-mesh, 5 steps): 10 s on 4 vCPUs (AMD EPYC).", "r²SCAN single point with band energies (7 atoms, 360 k-points, bands at 216 k-points): 13 s on 4 vCPUs (AMD EPYC).", "r²SCAN single point with density of states (7 atoms, 6×6×6 k-mesh, 12×12×12 k-mesh for the density of states): 11 s on 4 vCPUs (AMD EPYC).", "r²SCAN+SOC single point with density of states (7 atoms, 6×6×6 k-mesh, 12×12×12 k-mesh for the density of states): 13 s on 16 vCPUs (AMD EPYC).", "Together these used 18 vCPU-minutes."]}}